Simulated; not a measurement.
{"property": "core-level binding energies and their shifts (XPS)", "surface": "β-Si₃N₄(0001) with 6.0 NH₂ and 6.0 NH per nm²", "species": "What this step leaves on the surface.", "step": "Hydrogen abstraction by a radical, on β-Si₃N₄(0001) with 6.0 NH₂ and 6.0 NH per nm²: first SiH₂Cl₂ binds at N–H and loses Cl as HCl; and in this step the radical H takes a hydrogen from the grafted group's central atom", "equation": "N–SiH₂Cl* + H → N–SiHCl* + H₂", "notation": "A star marks what is bound to the surface. The atoms before a grafted atom count the surface's hydrogens that its ligands have taken, and it may be bonded to more.", "molecules": ["SiH₂Cl₂, dichlorosilane (DCS)", "H, hydrogen atom", "H₂, hydrogen"], "structure_from": "r²SCAN+rVV10 in our DFT code relaxed it, after a search with a learned potential. In that functional the step's energy is -0.65 eV, where a negative one is downhill. That doesn't show that the step occurs, and the product may have lower forms.", "series": ["Core levels after a step on several surfaces: first SiH₂Cl₂ binds at X–H and loses Cl as HCl; and in this step the radical H takes a hydrogen from the grafted group's central atom, changing the surface", "Core levels after a step on β-Si₃N₄(0001) with 6.0 NH₂ and 6.0 NH per nm²: first a precursor of Si binds at N–H and loses Cl as HCl; and in this step the radical H takes a hydrogen from the grafted group's central atom, changing the rest of the precursor", "Core levels after a step on β-Si₃N₄(0001) with 6.0 NH₂ and 6.0 NH per nm²: first SiH₂Cl₂ binds at N–H and loses Cl as HCl; and in this step the radical R takes a hydrogen from the grafted group's central atom, changing the radical R"], "slab": "The slab was cut from the bulk crystal, with five atomic planes. Its lowest layers are held at the bulk's places, and their cut bonds are capped with H. Its top was annealed with the learned potential PET-MAD-S 1.6, and r²SCAN+rVV10 then chose among several forms. Here its cell has 46 Si, 69 N, 45 H and Cl in all, on 1.50 nm², which makes 0.67 of the added species per nm². The crystal's own narrow channels run straight through the slab, to its held back.", "definition": "A binding energy is the energy that takes one electron out of that atom's core shell, with the other electrons relaxed and the nuclei held, as in the main line of an X-ray photoelectron spectrum (XPS). It counts from the clean face's vacuum level, with the substrate's own lines held where they are on the clean face, as spectra are aligned in practice. A measured spectrum counts from the sample's Fermi level, and so lies several eV lower, so it's the distances between the lines here, the substrate's included, that compare with one. A shift is this line less the other, so that a positive one is a higher binding energy. Its initial-state part is the change in the depth of the shell's Kohn–Sham level without a hole, and its final-state part is the rest, which is negative where the hole is better screened. Satellites, multiplets and vibrations are left out.", "method": "Plane-wave PAW DFT in VASP 6.6.1, in r²SCAN, HSE06 and PBEsol, all on that one structure, with a cutoff of 450 eV, real-space projectors, Gaussian smearing of 0.05 eV, the Γ point, and the Coulomb kernel cut off across the vacuum. The PAW files are Si_GW, N_GW, H and Cl_GW. Each energy is the difference of two self-consistent total energies, with and without the hole (ΔSCF). The hole is spherical and has no spin, and the rest of the core is frozen. The runs are spin-polarised, with the total moment held at 1 μB. The electron leaves the slab. Our own classical correction turns the thin slab, with a hole in every cell, into a thick solid with one hole. It treats the hole as a charge in a layered dielectric (after Komsa and Pasquarello, Phys. Rev. Lett. 110, 095505, 2013), whose permittivity is the slab's own answer to a field in r²SCAN. With a hole the bands' fillings are held, with few or no empty bands, so VASP's warnings of too few bands and of their order are expected. The energy is minimised until a step gains under 3 meV, or for at most 21 steps (twice, if those still gain over 30), in PBEsol from the ground state's orbitals, and then in each other functional from the last one's. That aims at the state which grows out of the ground state, though where the hole pulls an empty level down, electrons can drift into it. Charges are Bader's, from critic2, and count the hole's own. They're only a rough guide to a shift, since a hole makes its atom's basin swell, and the border between two atoms of one element moves easily. So a species' gain of Bader electrons overstates what the hole draws from the slab, most of all where its atom is bonded to the surface. A bond here is a distance within about 0.4 Å of the sum of two covalent radii. For H that is 0.3 Å, so a line's fragment may be named without an H that bridges to the surface.", "scale": "The calculation gives only differences, so each functional is made to match one measured line of each element, which no shift depends on: Si 2p3/2 at 107.1 eV in SiH4 gas (our estimate from the 107.3 eV that Ozaki et al., 2016 give for Si 2p, which we take for the doublet's centre); Cl 2p3/2 at 207.39 eV in HCl gas (as given by Beach, 1985); N 1s at 405.52 eV in NH3 gas (as given by Jana and Herbert, 2023).", "known_errors": "Our lab check was on OH, water and small molecules on oxides, half of them on TiO₂. r²SCAN missed 14 measured shifts between two lines of one element in one sample by 0.30 eV on average, or 11% of their mean size (HSE06 by 0.31 eV and PBEsol by 0.29 eV), and by 1.1 at most, and had the right sign in 14 of the 14 of 0.2 eV or more. It missed 4 distances between lines of unlike elements by 0.34 eV on average, or 0.16% (HSE06 by 0.26 eV and PBEsol by 0.53 eV), and by 0.5 at most. That met our own marks. It had no case like this one, with such a species on this sort of substrate, so these values' errors may be larger. On the molecules by which we chose the PAW files, r²SCAN's shifts differed on average from those of all-electron PySCF, whose whole core relaxes, by 0.18 eV for Si (7%; 6 molecules; 0.11 eV in the final-state part alone), 0.09 eV for Cl (3%; 7 molecules; 0.03 eV in the final-state part alone) and 0.04 eV for N (1%; 8 molecules; 0.02 eV in the final-state part alone). In tests on a few insulators and semiconductors, a line moved by 0.03 eV on average and 0.16 at most with the holes twice as far apart, at the same coverage (21 holes, in PBEsol); by 0.03 eV on average and 0.10 at most with a thicker slab (9 holes, in PBEsol); by 0.01 eV on average and 0.08 at most with a finer k-mesh (15 holes, in PBEsol); by 0.03 eV on average and 0.13 at most with a cutoff of 600 eV and exact projectors (9 holes, in r²SCAN). Between our thin slabs of one compound, the distance of the substrate's own lines from each other varies by up to about 0.4 eV (0.7 in SrTiO₃). No shift of a surface species from a free molecule was checked against measurements, and such a one also has the error of the face's vacuum level. The lines are for this coverage, and include the field of the species in the other cells. In three PBEsol tests outside metals, a quarter of the coverage moved a line by 0.14 to 0.37 eV, or 14 to 27% of the species' change to the vacuum level. A line also depends on its structure: bonds 0.02 Å shorter moved one molecule's Hf 4f by 0.22 eV.", "substrate": {"about": "Its own lines are of a hole on one atom near the clean slab's middle, which is only 4 Å under its outermost atoms, moved by their initial-state shifts to the mean of that element's atoms there.", "binding_energy_eV": {"Si 2p3/2": {"r²SCAN": 104.67, "HSE06": 104.68, "PBEsol": 104.55}, "N 1s": {"r²SCAN": 400.42, "HSE06": 400.44, "PBEsol": 400.55}}, "standard_deviation_of_those_atoms'_levels_in_r²SCAN_eV": {"Si": 0.05, "N": 0.1}, "electronic_permittivity_in_the_slab's_middle_in_r²SCAN": 4.1, "change_of_the_vacuum_level_from_the_clean_face's_in_r²SCAN_eV": 0.56}, "lines": [{"line": "Si 2p3/2", "atom": "Si1", "which_is": "Si in ClHSi, bonded to H and Cl, and to N of the surface", "atoms_like_it_with_itself": 1, "bond_lengths_ang": {"H": [1.49], "Cl": [2.09], "surface N": [1.69]}, "height_over_the_clean_face's_outermost_heavy_atom_ang": 1.6, "doubt": "Its energy was slow to settle, probably as electrons drifted into a level that the hole pulls down. So every functional's value may include some or all of that transfer, and a measured line may be split, or lie higher. ", "binding_energy_eV": {"r²SCAN": 105.46, "HSE06": 105.69, "PBEsol": 105.36}, "shifts": [{"from": "the substrate's own line", "eV": {"r²SCAN": 0.79, "HSE06": 1.01, "PBEsol": 0.81}, "initial-state_part_in_r²SCAN_eV": 0.81, "final-state_part_in_r²SCAN_eV": -0.02}, {"from": "free SiH2Cl2's Si bonded to 2 H and 2 Cl", "eV": {"r²SCAN": -3.39, "HSE06": -3.19, "PBEsol": -3.37}, "initial-state_part_in_r²SCAN_eV": -1.71, "final-state_part_in_r²SCAN_eV": -1.68}], "in_r²SCAN": {"bader_charge_without_and_with_the_hole_e": [2.12, 1.71], "species'_gain_of_bader_electrons_with_the_hole": 0.66, "moment_without_and_with_the_hole_muB": [0.28, 0.19], "correction_for_the_hole's_images_already_included_eV": 2.15}}, {"line": "Cl 2p3/2", "atom": "Cl2", "which_is": "Cl in ClHSi, bonded to Si", "atoms_like_it_with_itself": 1, "bond_lengths_ang": {"Si": [2.09]}, "height_over_the_clean_face's_outermost_heavy_atom_ang": 2.7, "binding_energy_eV": {"r²SCAN": 203.88, "HSE06": 203.86, "PBEsol": 203.81}, "shifts": [{"from": "free SiH2Cl2's Cl bonded to Si", "eV": {"r²SCAN": -2.58, "HSE06": -2.57, "PBEsol": -2.65}, "initial-state_part_in_r²SCAN_eV": -1.24, "final-state_part_in_r²SCAN_eV": -1.34}], "in_r²SCAN": {"bader_charge_without_and_with_the_hole_e": [-0.78, -0.01], "species'_gain_of_bader_electrons_with_the_hole": 0.2, "correction_for_the_hole's_images_already_included_eV": 2.42}}, {"line": "N 1s", "atom": "N3", "which_is": "surface N bonded to H and Si, and to Si of the species", "atoms_like_it_with_itself": 1, "bond_lengths_ang": {"H": [1.03], "Si": [1.74], "species Si": [1.69]}, "hydrogen_bonds": ["donated to N, 1.93 Å from the H"], "height_over_the_clean_face's_outermost_heavy_atom_ang": 0.0, "binding_energy_eV": {"r²SCAN": 401.62, "HSE06": 401.64, "PBEsol": 401.7}, "shifts": [{"from": "the substrate's own line", "eV": {"r²SCAN": 1.2, "HSE06": 1.2, "PBEsol": 1.14}, "initial-state_part_in_r²SCAN_eV": 0.88, "final-state_part_in_r²SCAN_eV": 0.32}], "in_r²SCAN": {"bader_charge_without_and_with_the_hole_e": [-2.02, -1.61], "correction_for_the_hole's_images_already_included_eV": 2.16}}], "agreement_of_the_functionals": {"shifts_whose_sign_they_agree_on": 4, "shifts_whose_sign_they_disagree_on": 0, "their_mean_span": "0.14 eV, or 7% of the shifts' mean size"}, "clean_face's_top_atoms'_binding_energies_in_r²SCAN_eV": ["N bonded to 2 H and Si, 0.0 Å deep: 402.16", "Si bonded to 4 N, 1.4 Å deep: 104.83", "N bonded to H and 2 Si, 1.5 Å deep: 400.95", "N bonded to 3 Si, 1.2 Å deep: 400.59", "Si bonded to 4 N, 2.9 Å deep: 104.71", "N bonded to 3 Si, 2.9 Å deep: 400.64"], "structure": {"about": "In Å, with z along the outward normal. The atoms with lines are numbered, and the rest of the species and the slab's nearest atoms follow.", "cell_ang": [[13.158, 0.0, 0.0], [-6.579, 11.395, 0.0], [0.0, 0.0, 22.0]], "atoms": ["Si1 0.00 0.00 0.00", "Cl2 -1.69 -0.56 1.09", "N3 -0.10 -0.45 -1.63", "H 0.08 1.48 0.11", "H -0.22 -1.45 -1.81", "Si -0.55 0.46 -3.04", "H -1.45 3.03 -0.77", "H 1.79 2.86 -0.76", "H 2.16 0.05 -2.40", "N 0.12 2.03 -2.87", "N -2.23 0.66 -3.12", "N 0.12 -2.85 -3.10", "H 0.92 -2.98 -2.47", "N -0.12 -0.40 -4.49", "H -3.34 -0.46 -1.44", "H -2.59 1.31 -2.42", "N 2.49 0.68 -3.12", "N -1.92 3.31 -1.61", "N 2.26 3.15 -1.61", "Si 0.60 -1.97 -4.49"]}, "run_times": ["the ground state of a slab in VASP, in PBEsol and then r²SCAN and then HSE06, with its answer to a field (161 atoms): 2,519 s on 16 vCPUs (Intel Xeon).", "a core hole of a slab in VASP, in PBEsol and then r²SCAN and then HSE06, 3 runs (161 atoms): 1,605 to 1,871 s each on 16 vCPUs (AMD EPYC)."]}